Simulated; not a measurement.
{"formula": "Rb2PbW3O12", "space_group": "R-3m", "property": "orbital make-up of the electronic states", "method": {"name": "r²SCAN, with Löwdin's projections of the states", "program": "our DFT code", "known_error": "In our tests on 61 crystals, our DFT code and VASP agreed within 0.05 eV on a centre and 1 point on a share nine times in ten, but another choice of orbitals often changes a share by 10 to 60% of itself, and typically moves a centre by 0.1 eV, or by 0.3 for an early metal's d and 0.7 for a metal's p."}, "notes": ["Our DFT code projects the states on free atoms' orbitals, made orthogonal by Löwdin's method, and our own script averages over energy, so counts and shares are approximate.", "A shell's centre is the mean energy of the middle 80% of its filled states, over all its element's atoms, and its marks are the means around their 10% and 90% points. Its count includes its share of the bonds, so a formally empty shell has one too.", "What a shell has below the lowest energy that is counted, as in the 2s bands of N, O and F, is left out, so its count can be short.", "Energies are from the valence-band top, and states are counted down to −12 eV, or −17 for Rb 4p and Pb 6s. A shell may have gaps between its marks, so its centre is a mean and needn't be a level. Weight in a distant band can pull a mark far out, and the centre too.", "The shares of the highest filled and the lowest empty state are means over any states that are degenerate with them. Those within 0.3 eV can differ, since a flatter band nearby can outweigh that state.", "The rest of the states lies in shells that aren't named, such as most elements' outer s, or in no orbital, as between the atoms. Most metals' empty p shells aren't projected on, so their neighbours' counts and shares take in part of that weight.", "These states are calculated without spin–orbit coupling, which would split Pb 6p, Rb 4p and W 5d.", "The remaining notes are on the crystal's structure and ground state.", "The gap in r²SCAN is typically 20 to 30% too narrow, by our tests.", "With spin–orbit coupling a gap in r²SCAN is usually too narrow, so it needn't be nearer the real one than the gap without."], "values": {"filled_shells": {"Rb 4p": {"electrons_per_atom": 6.0, "centre_eV": -8.98, "lower_mark_eV": -9.0, "upper_mark_eV": -8.9}, "Pb 6s": {"electrons_per_atom": 0.9, "centre_eV": -6.88, "lower_mark_eV": -7.5, "upper_mark_eV": -3.4}, "Pb 6p": {"electrons_per_atom": 0.8, "centre_eV": -3.51, "lower_mark_eV": -5.1, "upper_mark_eV": -1.2}, "W 5d": {"electrons_per_atom": 3.0, "centre_eV": -4.18, "lower_mark_eV": -6.2, "upper_mark_eV": -2.2}, "O 2p": {"electrons_per_atom": 4.9, "centre_eV": -2.24, "lower_mark_eV": -5.2, "upper_mark_eV": -0.4}}, "shares_within_0.3_eV_of_the_valence_band_top_percent": {"O 2p": 97, "W 5d": 1, "the rest": 2}, "shares_within_0.3_eV_of_the_conduction_band_bottom_percent": {"W 5d": 53, "O 2p": 30, "Pb 6s": 11, "the rest": 6}, "shares_of_the_highest_filled_state_percent": {"O 2p": 98, "the rest": 2}, "shares_of_the_lowest_empty_state_percent": {"O 2p": 35, "Pb 6s": 29, "W 5d": 27, "the rest": 9}}, "structure": {"cell": {"a": 7.341, "c": 18.262}, "sites": [["Rb", "6c", 0, 0, 0.3704], ["Pb", "3a", 0, 0, 0], ["W", "9d", 0.5, 0, 0.5], ["O", "18h", 0.1219, 0.8781, 0.1804], ["O", "18h", 0.1412, 0.8588, 0.9349]], "relaxed_in": "r²SCAN", "starting_structure": "a calculated one from the Alexandria database"}, "ground_state": {"method": "r²SCAN", "program": "our DFT code", "energy_above_hull_meV_per_atom": 36, "magnetic_order": "none"}, "notes_on_the_results": {"notes": ["The highest energy at which Rb 4p holds most of the states is −8.89 eV, and the next band begins 1.15 eV above that."]}, "run_times": {"this_property": ["Our DFT code, r²SCAN single point with density of states (18 atoms, 4×4×4 k-mesh, 9×9×9 k-mesh for the density of states): 25 s on 16 vCPUs (Intel Xeon)."]}}